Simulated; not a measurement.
{"material": "amorphous SiO₂/largely crystalline HfO₂ with an oxide layer of 50% Po and 50% Zr", "family": "dipole layers between amorphous silica and largely crystalline hafnia", "design": {"dopant": "Zr", "codopant": "Po", "share": 50}, "added_cations_1e14_per_cm2": {"Po": 3.63, "Zr": 3.63}, "method": "Learned potentials made this structure. NEP89 quenched the two films, and PET-MAD relaxed them, and then, with every mass set to 25 u, melted the middle of the stack at 5000 K, held it at 3200 K for 4.5 ps, cooled it to 1400 K in 9 ps and then to 100 K, and relaxed it. r²SCAN at 500 eV (PAW, Γ point, dipole correction) then relaxed it for up to 12 steps, towards 0.12 eV/Å. Atoms tagged 0 stayed where the potentials put them, and those tagged 2 moved as one body. The undoped stacks' and crystalline oxides' values were calculated beforehand in the DFT code, with the same PAW files. A threshold shift is the vacuum step of a blank, which is the same stack with a layer of HfO₂, less this stack's.", "check_against_measurements": "This method missed its check: for six elements, differences between mean shifts were 0.32 V off, where 0.25 was allowed and predicting no change gives 0.44. That supports a large change's direction, and not its size. The other quantities are unchecked. No measured shift was compared for Po. No measured shift was compared for Zr.", "limits": "There is no silicon channel, gate metal or fixed charge, and the layer was put at the interface by hand. The potentials have no explicit long-range electrostatics. PET-MAD's energies favour large dipoles more than r²SCAN's do, so it probably exaggerates differences between layers. The slab's free faces can set its gap. The melt's height is fixed by an assumed volume for each oxide, which the added thickness mostly repeats.", "note": "This is one small glass. Its step scatters from glass to glass by 0.6 to 1.2 V, depending on the layer, so only the mean of many is a prediction. A state's shares are as the DFT code divides it among the atoms, and another division would give other shares.", "zero_of_the_shifts": "The blank only adds HfO₂ to HfO₂, which should shift nothing, yet its vacuum step lies 0.26 ± 0.05 V from that of the stack with no layer, for an unknown cause. So the zero of these shifts is unsure by about that much, and those from the blank were mostly more negative than the measured ones.", "threshold_shift_of_all_cells_V": {"mean": -0.656, "standard_error": 0.065, "cells": 125, "mean_from_the_stack_with_no_layer": -0.385}, "r2SCAN": {"vacuum_step_hafnia_less_silica_eV": -0.725, "slab_gap_eV": 2.53, "highest_filled_state_shares": {"O": 0.93, "Si": 0.0, "Hf": 0.06, "Po": 0.01, "Zr": 0.0}, "lowest_empty_state_shares": {"O": 0.45, "Si": 0.0, "Hf": 0.03, "Po": 0.49, "Zr": 0.02}, "threshold_shift_V": -1.066, "largest_force_left_eV_per_angstrom": 0.446, "dopants": {"Po": {"effective_coordination_number": 3.74, "oxygen_bond_angstrom": 2.098, "share_of_its_oxygens_on_Si": 0.4, "share_of_its_oxygens_on_Hf": 0.6}, "Zr": {"effective_coordination_number": 5.91, "oxygen_bond_angstrom": 2.112, "share_of_its_oxygens_on_Si": 0.29, "share_of_its_oxygens_on_Hf": 0.75}}, "Si_O_Si_bridges": 42, "oxygens_on_one_Si": 12, "O_O_bonds": 0}, "structure_from_the_learned_potentials": {"cell_angstrom": [10.5, 10.5, 29.0], "elements": "O O Si O Si O Si O O O O Si O Si O O Si O O O O O O Si O O O O Si O O O Si Si Si O O Si O O Si O Si O O Si Si O O Si O Si Si O Si Si O O O O O O O O O O O Si O O Si Si Hf O O Hf O Hf Hf O O O O O O Hf O Hf O O O O O Hf Hf O Hf Hf O O Hf Hf O O Hf Hf Hf O O Hf O Hf O O O O O O Hf Hf O O O Hf O Hf O O O O O O O O O O O O Hf O O O Hf Hf Po O O O O Po O O O O O O O Zr Po O O O Zr O O Zr Po Zr", "tags": "111000110001001010101111110011110111101001001100010100001011100110110101222222112212222211212222122111211211212111222212121211211121111121121121111111111111111111111111", "positions_angstrom": [[6.56, 2.86, 10.414], [5.548, 8.696, 14.087], [1.528, 5.751, 10.505], [10.055, 2.446, 8.953], [4.059, 4.326, 6.003], [10.076, 6.903, 7.794], [4.824, 7.686, 13.024], [7.644, 2.017, 12.625], [9.13, 8.247, 5.916], [6.52, 6.773, 7.758], [8.006, 0.011, 5.848], [5.035, 9.462, 10.648], [5.602, 4.932, 5.937], [1.937, 6.441, 5.695], [1.137, 7.181, 9.754], [5.473, 0.71, 6.585], [6.997, 5.533, 12.252], [7.048, 4.171, 7.99], [8.15, 5.73, 13.355], [9.766, 10.467, 7.701], [8.922, 0.269, 10.125], [9.919, 6.65, 18.124], [4.079, 0.213, 10.111], [3.232, 1.482, 9.479], [5.312, 5.052, 9.501], [8.016, 8.141, 9.861], [3.003, 5.303, 5.157], [2.064, 6.485, 7.32], [8.088, 9.508, 10.798], [6.166, 4.194, 12.674], [3.904, 2.942, 9.65], [5.96, 6.769, 12.3], [3.913, 1.186, 6.429], [9.066, 5.869, 14.708], [6.717, 4.289, 9.625], [4.864, 2.001, 12.476], [1.525, 5.917, 12.073], [9.46, 9.825, 6.211], [7.546, 5.242, 10.705], [7.665, 1.368, 8.042], [1.809, 9.397, 5.952], [5.361, 8.242, 9.611], [6.841, 5.403, 6.934], [6.835, 9.361, 7.961], [8.998, 9.093, 12.069], [0.462, 2.815, 10.252], [6.793, 7.977, 8.816], [0.389, 10.054, 5.427], [3.007, 0.001, 5.72], [3.424, 2.062, 13.311], [3.948, 2.685, 5.71], [3.885, 4.464, 9.076], [1.074, 7.456, 8.155], [0.328, 6.162, 5.39], [9.141, 1.09, 8.717], [9.542, 6.713, 6.268], [2.868, 3.568, 13.575], [3.537, 4.511, 7.483], [2.428, 0.834, 12.918], [2.973, 5.456, 9.904], [0.699, 4.399, 10.08], [3.166, 1.264, 7.875], [1.465, 8.93, 7.515], [10.133, 2.553, 11.623], [4.251, 8.756, 11.896], [2.218, 7.992, 5.19], [1.594, 10.14, 16.253], [6.283, 2.704, 12.032], [8.254, 5.712, 6.154], [1.74, 1.752, 10.158], [6.946, 0.243, 7.091], [9.246, 2.205, 12.961], [10.06, 8.892, 23.406], [3.056, 2.395, 21.837], [8.305, 4.799, 23.833], [8.308, 0.984, 22.317], [10.054, 2.397, 21.834], [4.807, 0.984, 22.321], [4.789, 5.271, 18.359], [8.305, 6.535, 20.146], [3.056, 7.642, 21.821], [1.308, 10.036, 23.838], [1.268, 3.762, 20.151], [8.311, 10.041, 23.838], [10.058, 5.115, 22.018], [6.558, 8.893, 23.41], [6.556, 10.369, 22.028], [1.31, 6.23, 22.301], [4.842, 6.533, 20.154], [8.351, 3.848, 19.833], [4.804, 10.04, 23.843], [1.344, 6.58, 19.935], [10.063, 7.643, 21.818], [3.058, 3.648, 23.419], [6.557, 3.651, 23.414], [8.306, 2.355, 23.79], [2.964, 2.778, 19.79], [10.056, 3.649, 23.416], [10.059, 10.369, 22.022], [4.71, 1.31, 20.155], [1.403, 5.771, 17.794], [6.552, 7.892, 19.704], [4.809, 2.353, 23.794], [1.213, 7.321, 16.478], [8.392, 0.14, 18.26], [1.308, 0.984, 22.316], [10.079, 7.938, 19.689], [8.342, 9.093, 19.684], [1.308, 7.594, 23.776], [1.345, 0.054, 18.46], [1.308, 4.793, 23.834], [3.088, 7.962, 19.714], [2.012, 4.87, 15.994], [8.18, 9.736, 16.248], [6.558, 5.116, 22.013], [8.311, 7.6, 23.772], [6.553, 2.395, 21.834], [3.06, 5.113, 22.02], [4.8, 0.088, 18.451], [8.308, 6.233, 22.299], [8.618, 4.89, 15.993], [4.809, 4.797, 23.834], [4.896, 2.05, 17.069], [3.058, 8.891, 23.408], [3.285, 6.684, 18.116], [9.842, 3.019, 16.197], [1.304, 2.35, 23.791], [4.89, 9.088, 19.967], [10.125, 1.375, 18.166], [2.812, 1.561, 18.117], [6.56, 7.646, 21.82], [8.41, 1.309, 20.182], [3.076, 9.483, 18.345], [0.123, 5.742, 14.346], [4.806, 9.827, 16.33], [6.639, 1.09, 18.495], [4.811, 7.6, 23.772], [1.168, 2.343, 16.008], [6.606, 2.62, 19.755], [3.058, 10.368, 22.025], [1.241, 9.096, 19.934], [4.874, 3.822, 19.788], [4.808, 6.232, 22.299], [10.139, 2.731, 19.746], [6.556, 8.494, 16.029], [10.219, 4.11, 17.956], [9.462, 3.183, 14.189], [8.187, 1.994, 16.622], [1.318, 1.239, 20.184], [0.398, 9.978, 12.371], [6.722, 3.915, 17.953], [0.77, 8.922, 14.003], [9.846, 0.766, 13.492], [6.421, 9.195, 18.051], [2.891, 4.178, 18.228], [8.826, 7.391, 15.285], [6.544, 10.002, 11.078], [2.085, 5.482, 13.962], [3.167, 9.975, 14.967], [6.571, 6.487, 18.148], [3.624, 6.855, 13.737], [4.744, 4.544, 16.361], [8.386, 5.313, 18.396], [3.763, 1.536, 14.874], [10.192, 9.328, 17.902], [10.402, 8.584, 15.942], [6.328, 3.086, 16.106], [2.958, 3.032, 16.455]]}, "structure_after_r2SCAN": {"cell_angstrom": [10.5, 10.5, 29.0], "elements": "O O Si O Si O Si O O O O Si O Si O O Si O O O O O O Si O O O O Si O O O Si Si Si O O Si O O Si O Si O O Si Si O O Si O Si Si O Si Si O O O O O O O O O O O Si O O Si Si Hf O O Hf O Hf Hf O O O O O O Hf O Hf O O O O O Hf Hf O Hf Hf O O Hf Hf O O Hf Hf Hf O O Hf O Hf O O O O O O Hf Hf O O O Hf O Hf O O O O O O O O O O O O Hf O O O Hf Hf Po O O O O Po O O O O O O O Zr Po O O O Zr O O Zr Po Zr", "tags": "111000110001001010101111110011110111101001001100010100001011100110110101222222112212222211212222122111211211212111222212121211211121111121121121111111111111111111111111", "positions_angstrom": [[6.782, 2.91, 10.352], [5.416, 8.403, 14.242], [1.52, 5.769, 10.483], [10.055, 2.446, 8.953], [4.059, 4.326, 6.003], [10.076, 6.903, 7.794], [4.994, 7.61, 12.904], [7.832, 1.911, 12.539], [9.13, 8.247, 5.916], [6.52, 6.773, 7.758], [8.006, 0.011, 5.848], [5.12, 9.503, 10.629], [5.602, 4.932, 5.937], [1.937, 6.441, 5.695], [1.169, 7.213, 9.743], [5.473, 0.71, 6.585], [7.312, 5.62, 12.153], [7.048, 4.171, 7.99], [8.556, 5.869, 13.148], [9.766, 10.467, 7.701], [8.992, 0.263, 10.118], [10.39, 7.32, 17.631], [4.161, 0.242, 10.084], [3.294, 1.5, 9.465], [5.356, 5.059, 9.547], [8.052, 8.139, 9.824], [3.003, 5.303, 5.157], [2.064, 6.485, 7.32], [8.175, 9.489, 10.77], [6.577, 4.232, 12.642], [3.97, 2.956, 9.629], [6.285, 6.861, 12.218], [3.913, 1.186, 6.429], [9.401, 6.078, 14.531], [6.797, 4.347, 9.601], [5.138, 2.065, 12.287], [1.314, 5.955, 12.033], [9.46, 9.825, 6.211], [7.706, 5.32, 10.57], [7.665, 1.368, 8.042], [1.809, 9.397, 5.952], [5.378, 8.254, 9.607], [6.841, 5.403, 6.934], [6.835, 9.361, 7.961], [9.136, 9.075, 12.011], [0.527, 2.833, 10.191], [6.793, 7.977, 8.816], [0.389, 10.054, 5.427], [3.007, 0.001, 5.72], [3.709, 2.161, 13.104], [3.948, 2.685, 5.71], [3.919, 4.493, 9.09], [1.074, 7.456, 8.155], [0.328, 6.162, 5.39], [9.141, 1.09, 8.717], [9.542, 6.713, 6.268], [3.079, 3.634, 13.047], [3.537, 4.511, 7.483], [2.795, 0.839, 12.85], [3.01, 5.468, 9.96], [0.764, 4.405, 9.961], [3.166, 1.264, 7.875], [1.465, 8.93, 7.515], [10.264, 2.596, 11.588], [4.418, 8.812, 11.909], [2.218, 7.992, 5.19], [2.036, 10.55, 15.97], [6.564, 2.741, 11.96], [8.254, 5.712, 6.154], [1.796, 1.758, 10.125], [6.946, 0.243, 7.091], [9.412, 2.166, 12.91], [10.718, 9.379, 23.081], [3.714, 2.882, 21.512], [8.963, 5.286, 23.507], [8.966, 1.472, 21.992], [10.712, 2.884, 21.509], [5.465, 1.472, 21.995], [5.431, 5.726, 18.069], [8.964, 7.02, 19.807], [3.714, 8.129, 21.495], [1.966, 10.524, 23.513], [1.92, 4.28, 19.836], [8.969, 10.528, 23.513], [10.716, 5.602, 21.693], [7.216, 9.38, 23.085], [7.214, 10.856, 21.703], [1.967, 6.717, 21.975], [5.504, 6.995, 19.817], [8.998, 4.33, 19.506], [5.462, 10.527, 23.518], [1.905, 7.058, 19.479], [10.721, 8.13, 21.493], [3.716, 4.135, 23.093], [7.215, 4.138, 23.088], [8.964, 2.842, 23.464], [3.605, 3.266, 19.501], [10.714, 4.136, 23.091], [10.717, 10.856, 21.697], [5.317, 1.815, 19.817], [2.075, 6.244, 17.487], [7.144, 8.395, 19.406], [5.467, 2.84, 23.469], [1.907, 7.717, 16.125], [9.146, 0.761, 17.935], [1.966, 1.471, 21.991], [10.664, 8.451, 19.355], [8.882, 9.573, 19.298], [1.966, 8.081, 23.451], [2.003, 0.518, 18.167], [1.966, 5.28, 23.509], [3.754, 8.467, 19.383], [2.758, 5.282, 15.688], [8.815, 10.084, 16.115], [7.216, 5.603, 21.687], [8.968, 8.087, 23.446], [7.211, 2.882, 21.508], [3.718, 5.6, 21.695], [5.398, 0.632, 18.089], [8.966, 6.72, 21.973], [8.739, 5.265, 15.822], [5.467, 5.284, 23.509], [5.574, 2.475, 16.84], [3.715, 9.378, 23.083], [3.96, 7.161, 17.794], [10.512, 3.518, 15.91], [1.961, 2.837, 23.466], [5.474, 9.589, 19.744], [10.893, 1.954, 17.807], [3.425, 2.039, 17.795], [7.218, 8.133, 21.494], [9.151, 1.809, 19.831], [3.738, 9.942, 17.934], [0.368, 5.367, 14.561], [5.517, 10.46, 15.855], [7.28, 1.398, 18.325], [5.469, 8.086, 23.446], [1.798, 2.9, 15.587], [7.226, 3.066, 19.434], [3.716, 10.854, 21.699], [1.922, 9.56, 19.628], [5.5, 4.304, 19.524], [5.466, 6.719, 21.974], [10.795, 3.266, 19.446], [7.061, 8.96, 15.817], [10.85, 4.725, 17.601], [9.522, 3.151, 14.13], [8.825, 2.509, 16.619], [1.977, 1.735, 19.868], [0.526, 9.938, 12.247], [7.278, 4.38, 17.744], [1.133, 9.01, 13.828], [10.092, 0.75, 13.387], [6.728, 9.508, 17.719], [3.55, 4.657, 17.93], [9.443, 7.639, 14.926], [6.642, 10.009, 11.048], [2.328, 5.394, 13.706], [3.627, 10.233, 14.76], [7.197, 6.985, 17.769], [3.803, 6.587, 13.204], [5.401, 4.903, 16.046], [8.976, 5.807, 18.079], [4.148, 1.85, 14.675], [10.822, 9.871, 17.722], [10.859, 8.826, 15.866], [7.044, 3.544, 15.87], [3.67, 3.442, 16.204]]}, "run_times": ["melt and quench of 2 cells with the learned potential PET-MAD, 64 runs (168 atoms): 2,238 to 5,325 s each on 4 vCPUs (AMD EPYC, Intel Xeon).", "r²SCAN relaxation, 127 runs (168 atoms): 553 to 5,381 s each on 16 vCPUs (AMD EPYC, Intel Xeon).", "HSE06 single point, 4 runs (168 atoms): 785 to 1,457 s each on 16 vCPUs (AMD EPYC, Intel Xeon)."]}